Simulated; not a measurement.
{"formula": "Sr2TaN3", "space_group": "Cmc2_1", "property": "electronic permittivity and Born charges", "method": {"name": "HSE06 perturbation theory, with the ions held, on the structure from r²SCAN", "program": "dft", "known_error": "In our tests of HSE06 on 19 crystals without moments, the electronic permittivity was typically 2% from the measured one, and at worst 35% too low."}, "notes": ["The indices and the reflectance, at normal incidence, hold well below the gap and above the vibrations, and the polarisability is by Clausius and Mossotti's relation. A single permittivity is a mean over directions, and the single index and the reflectance follow from the mean electronic permittivity. The principal indices are listed lowest first, and the birefringence is their spread.", "Tensors have x along a and y in the plane of a and b, and a Born tensor is that of the atom at its site's listed position, with a row for each direction of the field. An element's sites are numbered in the structure's order.", "The structure's stability wasn't tested in HSE06.", "The values leave out spin–orbit coupling.", "The remaining notes are on the crystal's structure and ground state.", "The gap in r²SCAN is typically 20 to 30% too narrow, by our tests."], "structure": {"cell": {"a": 11.783, "b": 6.869, "c": 5.579}, "sites": [["Sr", "8b", 0.1612, 0.1703, 0], ["Ta", "4a", 0, 0.345, 0.4732], ["N", "4a", 0, 0.3933, 0.1271], ["N", "8b", 0.1366, 0.198, 0.5318]], "relaxed_in": "r²SCAN", "starting_structure": "a guess, made by putting other elements into another crystal's structure, and relaxing or resizing it with learned potentials"}, "values": {"electronic_permittivity": 4.63, "refractive_index": 2.15, "principal_refractive_indices": [2.138, 2.153, 2.165], "birefringence": 0.027, "reflectance_below_the_gap": 0.134, "electronic_polarisability_Å3_per_formula_unit": 14.8, "electronic_permittivity_tensor": [[4.63, 0, 0], [0, 4.57, 0], [0, 0, 4.69]], "born_charges_e": [{"site": "Sr", "mean": 2.35, "tensor": [[2.4, 0.18, 0.01], [-0.22, 2.34, 0.03], [-0.09, 0.09, 2.31]]}, {"site": "Ta", "mean": 3.53, "tensor": [[3.51, 0, 0], [0, 3.45, -0.46], [0, 0.49, 3.63]]}, {"site": "N1", "mean": -2.78, "tensor": [[-1.11, 0, 0], [0, -3.09, 1.32], [0, 1.39, -4.13]]}, {"site": "N2", "mean": -2.73, "tensor": [[-3.6, 0.93, -0.29], [1.16, -2.52, 0.21], [-0.29, 0.11, -2.06]]}]}, "ground_state": {"method": "r²SCAN", "program": "dft", "energy_above_hull_meV_per_atom": 0, "magnetic_order": "none"}, "run_times": {"this_property": ["HSE06 single point (12 atoms, 24 k-points): 12 s on 16 vCPUs (AMD EPYC).", "HSE06 DFPT permittivity and Born charges with their ground state (12 atoms, 24 k-points, further k-points of its own for the field's response): 46 s on 16 vCPUs (AMD EPYC).", "Together these used 15 vCPU-minutes."]}}